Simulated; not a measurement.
{"formula": "BP", "crystal": "BP", "space_group": "F-43m", "property": "how much a point defect lowers the lattice thermal conductivity", "of": {"defect": "Na on B's site", "site": "4a (0, 0, 0)", "charge": 1, "unpaired_electrons": 1, "guest's_distance_from_that_site_in_r²SCAN_Å": 0.74, "masses_amu": {"Na": 23.0, "B": 10.8}, "1e20_per_cm3_as_percent_of_the_atoms": 0.12}, "series": ["Defects on B's site in BP, at a charge of +1, as scatterers of heat", "Na on B's site in BP, at each charge, as a scatterer of heat", "Na on B's site in different crystals, at a charge of +1, as a scatterer of heat"], "method": {"programs": "VASP 6.6.1 for the forces, phono3py 4.13 for three-phonon scattering and the Boltzmann equation, FourPhonon 1.3 for four-phonon scattering, and our own scripts for the sum over the three lowest branches, isotope scattering (by Tamura's formula), relaxations, force constants and T-matrix", "steps": ["The defect's spin and starting structure were taken from a separate search of ours in VASP, among several structures.", "It was relaxed in r²SCAN in supercells of 64 and 216 sites, and from r²SCAN's structure in HSE06 and in PBEsol in 64, each at that method's own lattice constants, in a uniform background charge, with its spin held. Its distances and stretching constants are given for the large supercell in r²SCAN, and for the small one in the other two.", "In each of those, force constants were calculated for the guest and its first neighbours, and for any far-moved or spin-bearing atoms and their neighbours, by moves of ±0.02 Å, with symmetry used for equivalent atoms. HSE06 and PBEsol take the change from the small supercell to the large one from r²SCAN. Further out, to about 9 Å, the change in the force constants comes from the defect's strain and the pure crystal's third-order constants.", "Each phonon's rate of scattering is the T-matrix's, which holds to all orders for one defect in an endless crystal (after Mingo and others, 2010). It's averaged over the defect's orientations, multiplied by the concentration, and added to the phonon's other rates. A rate that is given for a frequency is a weighted mean over the phonons within about 12% of it, each scaled to it as the fourth power (or within about 20% and as the square, for the pure crystal's). So near a sharp resonance it can be far from the rate at that very frequency. Mass and bonds interfere, so their separate parts don't add up to the whole. A resonance here is a frequency at which one scattering channel's phase shift rises through an odd multiple of π/2, where that channel scatters as strongly as it can. It may be sharp or very broad, and is counted only if the shift goes on by at least 0.1π before it falls back. The shifts are found with the crystal's spectrum smoothed over about 0.2% of its highest frequency, so a resonance that needs a sharper feature of that spectrum, such as a flat band's edge, isn't counted. In 200 tests on coarser grids of frequencies and wavevectors, 96% gave the same result within 3%. In the others the lowest resonance moved by up to 60%, or was found on only one grid.", "The pure crystal was relaxed in each method, at 0 K and with no thermal expansion. HSE06's was relaxed in r²SCAN with the hybrid's change in the forces and stress added, as found in a supercell of 64 atoms.", "Its harmonic force constants come from moving each atom by ±0.02 Å, in r²SCAN in a supercell of 216 atoms. HSE06's and PBEsol's are those, plus the method's own difference from r²SCAN in 64 atoms. Each supercell has one k-point, away from Γ, and a cutoff of 420 eV. The dipoles' long-range part has VASP's Born charges in PBEsol, and the electronic permittivity in r²SCAN from our DFT code.", "Its third- and fourth-order constants were fitted to the forces in small, randomly shaken supercells, in r²SCAN and in PBEsol. HSE06 has no fit of its own. It takes r²SCAN's, with the third order multiplied by 1.04, the ratio of the two methods' cubic forces in one shaken supercell.", "The conductivity is the lattice's alone, with three-phonon, four-phonon and natural isotope scattering, and is a mean over directions unless one is named. Relaxation times were summed over a mesh of 29,791 wavevectors, except in the three lowest branches, which our own script summed over 6,000 distinct ones that crowd towards Γ. There the three- and four-phonon rates are interpolated, with the three-phonon ones near Γ calculated on meshes two and four times as fine. For longer waves than were calculated, both are taken to fall as the square of the frequency. What the full solution of the Boltzmann equation adds to the relaxation times' result was taken from a mesh of 9,261 wavevectors, and the tunnelling between branches was added."], "known_error": "This method missed our pass mark against measurements at 300 K. For 11 impurities that give few free carriers, r²SCAN's added thermal resistivity is typically off by a factor of 1.6, either way, where the mark was 1.5. The worst three are off by 2.5 to 3, and the conductivity itself typically by 22%. Of 21 pairs of their samples that differ clearly, 15 are in the right order. A twelfth impurity gave no result. It's much worse for dopants that give free carriers. For five in Si, 3C-SiC and GaN, the measured added resistivity is typically four times r²SCAN's, and can be far more, probably because the carriers' own scattering is left out. So these values aren't those of a crystal with that many free carriers. The change in the force constants is cut off beyond the nearest atoms, in every method alike. Against r²SCAN's own forces for a frozen sound wave, on ten dopants, that put the bonds' part of the scattering off by about 10% in the middle of the acoustic band, and by a typical factor of 1.5 (2.7 at worst) at the lowest frequencies tested, either way. Against published calculations of 12 defects, r²SCAN's added resistivity is within 40% for nine. For three shallow dopants it's about two to four times smaller than theirs, which we haven't explained."}, "results": {"r²SCAN": {"mean_conductivity_at_300_K_without_free_carriers_W_per_m_K": {"pure": 452, "1e17 per cm³": 447, "1e18 per cm³": 425, "1e19 per cm³": 316, "1e20 per cm³": 124, "1e21 per cm³": 31.6}, "defects_per_cm3_that_lower_it_by": {"a tenth": 2e+18, "half": 2.9e+19}, "with_1e20_defects_per_cm3": {"fall_at_300_K_percent": 73, "added_thermal_resistivity_at_300_K_m_K_per_kW": 5.9, "conductivity_at_300_K_with_part_of_the_scattering_W_per_m_K": {"the change of mass alone": 385, "the change of the bonds alone": 126}, "other_conductivities_W_per_m_K": {"at 200 K": {"pure": 903, "with_defects": 163}, "at 400 K": {"pure": 297, "with_defects": 103}, "at 600 K": {"pure": 177, "with_defects": 80.0}, "with boundaries that limit free paths to 20 nm, at 300 K": {"pure": 34.1, "with_defects": 25.1}, "with boundaries that limit free paths to 100 nm, at 300 K": {"pure": 105, "with_defects": 52.5}, "with boundaries that limit free paths to 1000 nm, at 300 K": {"pure": 272, "with_defects": 84.9}}, "below_which_half_of_the_heat_is_carried_by_relaxation_times_at_300_K": {"frequency_THz": {"pure": 5.7}, "free_path_nm": {"pure": 540}}, "mean_scattering_rates_of_phonons_at_300_K_per_ns": {"1.5 THz": {"by_the_defects": 100, "by_their_mass_alone": 0.0054, "by_their_bonds_alone": 16, "in_the_pure_crystal": 2.3}, "2 THz": {"by_the_defects": 20, "by_their_mass_alone": 0.018, "by_their_bonds_alone": 12, "in_the_pure_crystal": 4.8}, "3 THz": {"by_the_defects": 91, "by_their_mass_alone": 0.098, "by_their_bonds_alone": 110, "in_the_pure_crystal": 7.2}, "4 THz": {"by_the_defects": 18, "by_their_mass_alone": 0.36, "by_their_bonds_alone": 23, "in_the_pure_crystal": 6.8}, "6 THz": {"by_the_defects": 100, "by_their_mass_alone": 3.4, "by_their_bonds_alone": 97, "in_the_pure_crystal": 15}, "8 THz": {"by_the_defects": 140, "by_their_mass_alone": 13, "by_their_bonds_alone": 130, "in_the_pure_crystal": 36}}}, "lowest_resonance": {"frequency_THz": 1.4}, "the_guest's_neighbours": [{"to": "2 P", "distance_Å": 2.34, "stretching_constant_eV_per_Å2": 8.6}, {"to": "1 P", "distance_Å": 2.36, "stretching_constant_eV_per_Å2": 8.2}, {"to": "1 P", "distance_Å": 2.71, "stretching_constant_eV_per_Å2": 2.6}], "B's_neighbours_in_the_pure_crystal": [{"to": "4 P", "distance_Å": 1.96, "stretching_constant_eV_per_Å2": 9.3}], "principal_stiffnesses_against_moving_that_atom_alone_eV_per_Å2": {"Na": [1.6, 10.6, 12.2], "B in the pure crystal": [19.9, 19.9, 19.9]}}, "HSE06": {"no_result": "Its force constants in HSE06, in the small supercell, leave one distortion unstable, but relaxing along that gained under 1 meV. So either its well is too flat for these force constants to resolve, or the single k-point has softened it, and no harmonic scattering rates can be given."}, "PBEsol": {"no_result": "The electrons didn't reach self-consistency in PBEsol by any of the solvers that were tried."}}, "agreement": "Fewer than two methods gave a result, so there's nothing to compare.", "structure": {"host": {"cell_in_Å": {"r²SCAN": {"a": 4.532}, "HSE06": {"a": 4.516}, "PBEsol": {"a": 4.521}}, "sites_in_r²SCAN": [["B", "4a", 0.0, 0.0, 0.0], ["P", "4c", 0.25, 0.25, 0.25]], "starting_structure": "a measured one from the Crystallography Open Database"}, "the_guest's_place_in_r²SCAN_as_fractions_of_the_cell": [0.904, 0.079, 0.105], "nearby_atoms_in_r²SCAN_in_Å_from_the_guest_with_x_along_a_and_y_in_the_plane_of_a_and_b": [["Na", 0.0, 0.0, 0.0], ["P", -1.0, -1.88, 0.96], ["P", 1.91, 1.03, 0.9], ["P", -0.92, 1.01, -1.93], ["B", -1.87, -0.38, 1.83], ["B", 0.46, 1.94, 1.82], ["P", 1.58, -1.49, -1.62], ["B", -1.85, 1.93, -0.5], ["P", -0.68, 0.76, 2.93], ["P", -2.97, 0.76, 0.64], ["P", -0.68, 3.04, 0.64], ["B", 0.46, -2.7, 1.85], ["B", -1.89, -2.7, -0.51], ["B", 2.77, -0.38, 1.84], ["B", -1.88, -0.38, -2.81], ["B", 2.78, 1.97, -0.5], ["B", 0.46, 1.97, -2.82]]}, "notes": {"on all the methods": ["These values are for this defect alone, spread at random, with no clusters or precipitates. The higher concentrations may be far more than the crystal can dissolve.", "A charged defect comes with free carriers or with other defects that balance its charge, and their own scattering is left out, as is any heat that carriers conduct. For a shallow dopant, the free carriers can scatter more than the dopant does.", "Scattering by the defect's spin, or by its hopping between equivalent distortions, is left out.", "In r²SCAN the guest has moved 0.7 Å off the site of the B that it replaces, so it isn't a plain substitution.", "Spin–orbit coupling is left out.", "In r²SCAN, the added resistivity at 1e20 per cm³ changes by 0.31% without the finest mesh of wavevectors, by relaxation times.", "The pure crystal's own force constants and scattering rates were calculated once beforehand, in 77 core-hours, which the runs below leave out.", "VASP prints its BRMIX warning once in a charged cell's first, rough run, since that starts from neutral atoms' density. That one is harmless."], "on r²SCAN": ["The guest is held so loosely that it would move by 0.32 Å (root mean square) along its softest direction at 300 K, against 0.05 Å in the pure crystal. Harmonic force constants describe that poorly, so these values are rough.", "So only the large supercell's force constants are used."]}, "run_times": ["r²SCAN relaxation in VASP, 7 runs (64 to 216 atoms): 585 to 1,765 s each on 32 vCPUs (AMD EPYC, Intel Xeon).", "r²SCAN relaxation in VASP, 4 runs (64 atoms): 186 to 764 s each on 16 vCPUs (AMD EPYC, Intel Xeon).", "r²SCAN force constants in VASP, 2 runs (64 atoms): 453 to 1,393 s each on 16 vCPUs (AMD EPYC).", "the change in the force constants, and the supercell's stability, 4 runs: 1 to 3 s each on 4 vCPUs (AMD EPYC, Intel Xeon).", "r²SCAN force constants in VASP, 14 runs (216 atoms): 1,052 to 2,701 s each on 32 vCPUs (AMD EPYC, Intel Xeon).", "the T-matrix, and the Boltzmann equation in phono3py: 466 s on 16 vCPUs (AMD EPYC).", "the scattering's phase shifts, for any resonances: 63 s on 16 vCPUs (AMD EPYC).", "HSE06 relaxation in VASP, 3 runs (64 atoms): 163 to 1,567 s each on 16 vCPUs (AMD EPYC, Intel Xeon).", "HSE06 single point, with the orbitals' phases, in VASP (64 atoms): 160 s on 16 vCPUs (AMD EPYC).", "HSE06 force constants in VASP, 5 runs (64 atoms): 1,305 to 1,878 s each on 16 vCPUs (AMD EPYC).", "a relaxation in VASP, with no result: 521 s on 16 vCPUs (Intel Xeon)."]}